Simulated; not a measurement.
{"material": "amorphous Ga₇₄Al₂₆ oxide", "family": "amorphous oxide semiconductors", "design": {"base": "Ga", "second": "Al", "second_percent": 26, "third": null, "third_percent": 0, "fourth": null, "fourth_percent": 0}, "nominal_atomic_percent": {"Al": 10.4, "Ga": 29.6, "O": 60.0}, "method": "One cell of this glass, which learned potentials quenched from the melt and DFT then relaxed. One cell's values scatter about the glass's. Springs kept the hot anions from pairing. So fast a quench leaves more disorder than a real glass has, and the composition may really crystallise or unmix. VASP then calculated the cells in r²SCAN+rVV10 at one k-point, without spin. A cell counts as relaxed if no force is over 0.15 eV/Å. A learned potential proposes how the ions follow a strain or a field, and directions in which it slides are pinned. That can leave one cell's modulus a fifth too high. The moduli are Voigt's averages, an upper bound. Neighbours are counted within 1.32 times the cation's usual distance to its three nearest anions, and their means are over the cations. The mean bond length averages each kind of bond's median. The formation energy is from the elements' crystals and molecules, whose runs had their own cutoff and k-meshes, with no correction. The electrons' responses are plain r²SCAN's. The spectrum is of independent electrons on a finer mesh, with the empty bands raised by HSE06's shift. Tauc's line is fitted where α is 30,000 to 200,000 per cm, and no gap is given where it ends well below the cells' lowest transitions. The index is at 633 nm, from ε∞ in a finite field, with that spectrum's dispersion.", "check_against_measurements": {"summary": "Against measurements on dense films and bulk glasses of oxides and oxynitrides, this method's mean error, and its root-mean-square error in a change, were: density 1% low and 5% (45 cases); Young's modulus 18% low and 21% (29 cases); index 1% high and 3% (34 cases); dielectric constant κ 3% low and 37% (76 cases); Tauc gap 13% low and 23% (31 cases, and 1 with no value). Over amorphous materials of all sorts, they were 1% high and 2% for 50 bond lengths, and 1% high and 13% for 53 coordination numbers. No formation energy or thermal conductivity was compared.", "properties": {"density": {"bar": "met", "least_change_taken_as_resolved": "12%"}, "Young's modulus": {"bar": "missed, with an error in a change of 21% (23% among films), against a bar of 11% and 64% for predicting no change", "least_change_taken_as_resolved": "26%"}, "refractive index": {"bar": "missed, with an error in a change of 4.1% among films, against a bar of 3.5% and 19% for predicting no change", "least_change_taken_as_resolved": "7%"}, "dielectric constant κ": {"bar": "missed, with an error in a change of 37% (45% among films), against a bar of 15% and 90% for predicting no change", "least_change_taken_as_resolved": "57%"}, "mean bond length": {"bar": "missed, with an error in a change of 2.7% among films, against a bar of 2% and 22% for predicting no change", "least_change_taken_as_resolved": "4%"}, "mean coordination number": {"bar": "missed, with an error in a change of 13% (15% among films), against a bar of 10% and 69% for predicting no change", "least_change_taken_as_resolved": "17%"}}}, "atoms_in_the_cell": {"Al": 10, "Ga": 30, "O": 60}, "density_g_per_cm3": 4.822, "youngs_modulus_gpa": 133.446, "mean_coordination": 4.525, "mean_bond_length_angstrom": 1.87, "formation_energy_ev_per_atom": -2.322, "static_dielectric_constant": 10.737, "refractive_index": 1.839, "bulk_modulus_gpa": 113.762, "shear_modulus_gpa": 51.149, "electronic_dielectric_constant": 3.298, "hse06_gap_between_levels_at_gamma_ev": 3.843, "failures": [], "structure_from_the_learned_potential": {"cubic_cell_side_angstrom": 10.48, "positions_angstrom": {"Al": [[5.973, 7.306, 2.498], [7.272, 0.874, 8.374], [8.492, 2.029, 0.364], [6.561, 4.798, 7.794], [6.663, 7.182, 10.023], [10.118, 9.954, 7.824], [5.357, 1.127, 10.321], [1.155, 2.118, 9.299], [9.161, 9.425, 10.358], [3.564, 3.729, 9.055]], "Ga": [[8.821, 3.861, 5.89], [9.58, 4.1, 8.575], [3.434, 7.062, 9.932], [0.468, 7.254, 9.108], [8.48, 6.256, 4.255], [3.686, 9.59, 4.866], [1.255, 1.599, 2.007], [1.38, 4.698, 6.398], [4.647, 5.253, 1.397], [2.871, 5.887, 3.622], [2.825, 7.274, 6.739], [0.79, 7.779, 4.95], [3.964, 9.266, 1.64], [2.552, 0.822, 7.23], [0.086, 1.199, 5.036], [5.85, 7.426, 5.635], [6.771, 3.023, 3.157], [8.582, 6.945, 7.479], [9.354, 10.068, 2.548], [5.511, 1.615, 5.866], [4.38, 4.722, 6.339], [1.435, 4.588, 0.901], [9.47, 3.764, 2.983], [8.416, 9.243, 5.323], [4.688, 9.226, 8.326], [2.166, 9.891, 10.083], [6.134, 10.358, 3.19], [2.8, 2.721, 4.555], [4.329, 2.365, 1.782], [0.142, 7.032, 2.03]], "O": [[2.696, 8.312, 0.628], [5.726, 0.127, 8.836], [1.343, 1.01, 0.278], [3.887, 0.088, 0.322], [0.769, 0.811, 8.041], [4.4, 3.102, 5.406], [0.448, 3.297, 1.913], [6.098, 1.555, 4.098], [9.76, 5.898, 8.68], [7.44, 8.186, 6.461], [3.766, 6.278, 5.254], [2.855, 2.092, 2.814], [7.047, 1.345, 6.729], [0.723, 6.261, 0.471], [3.296, 9.977, 3.152], [2.837, 4.79, 2.063], [9.712, 10.388, 6.035], [4.391, 2.689, 10.45], [5.28, 3.835, 2.451], [5.463, 9.106, 4.615], [3.962, 5.332, 10.144], [0.033, 3.647, 7.015], [2.241, 7.185, 8.555], [2.887, 4.783, 7.455], [1.953, 4.341, 4.642], [4.557, 8.027, 6.933], [8.938, 0.407, 0.931], [7.995, 3.783, 7.584], [7.06, 1.884, 9.847], [7.142, 6.212, 8.619], [8.919, 5.767, 5.968], [1.813, 1.496, 5.535], [7.998, 8.213, 10.114], [9.537, 8.003, 4.434], [5.064, 7.921, 9.629], [0.369, 9.106, 9.673], [9.562, 5.661, 2.862], [9.996, 8.18, 7.548], [6.038, 5.589, 6.277], [1.162, 6.502, 6.206], [4.107, 0.428, 6.173], [7.954, 10.087, 3.719], [2.785, 2.21, 8.369], [2.924, 9.799, 8.372], [6.314, 6.292, 1.061], [8.183, 2.905, 1.902], [6.858, 7.0, 3.958], [0.274, 0.586, 3.236], [9.795, 2.713, 9.756], [2.179, 8.81, 5.675], [7.8, 4.198, 4.206], [9.804, 8.595, 1.603], [4.321, 6.72, 2.609], [5.773, 1.147, 1.675], [1.768, 3.755, 9.825], [9.742, 2.781, 4.623], [5.811, 8.959, 1.932], [5.131, 3.875, 8.054], [8.713, 10.431, 8.771], [1.468, 7.117, 3.342]]}}, "structure_relaxed_by_dft": {"cubic_cell_side_angstrom": 10.458, "positions_angstrom": {"Al": [[5.995, 7.265, 2.485], [7.274, 0.892, 8.342], [8.462, 2.032, 0.356], [6.535, 4.738, 7.782], [6.657, 7.145, 10.009], [10.091, 9.93, 7.813], [5.365, 1.17, 10.279], [1.134, 2.128, 9.25], [9.129, 9.402, 10.346], [3.541, 3.731, 9.022]], "Ga": [[8.794, 3.823, 5.866], [9.551, 4.079, 8.56], [3.405, 7.052, 9.941], [0.448, 7.248, 9.107], [8.49, 6.268, 4.271], [3.753, 9.563, 4.908], [1.171, 1.617, 1.978], [1.36, 4.696, 6.384], [4.64, 5.227, 1.382], [2.86, 5.907, 3.6], [2.827, 7.238, 6.749], [0.76, 7.804, 4.972], [4.058, 9.217, 1.565], [2.544, 0.812, 7.208], [0.082, 1.172, 5.025], [5.834, 7.35, 5.645], [6.73, 2.982, 3.124], [8.555, 6.921, 7.497], [9.255, 10.039, 2.566], [5.508, 1.637, 5.874], [4.364, 4.703, 6.304], [1.416, 4.59, 0.883], [9.416, 3.777, 2.977], [8.312, 9.255, 5.328], [4.688, 9.21, 8.329], [2.154, 9.89, 10.07], [5.972, 10.333, 3.191], [2.767, 2.72, 4.519], [4.283, 2.335, 1.771], [0.144, 7.047, 2.031]], "O": [[2.674, 8.32, 0.676], [5.734, 0.143, 8.813], [1.339, 1.033, 0.257], [3.901, 0.106, 0.302], [0.761, 0.807, 8.012], [4.359, 3.084, 5.389], [0.404, 3.316, 1.882], [6.045, 1.554, 4.098], [9.725, 5.876, 8.685], [7.42, 8.132, 6.485], [3.788, 6.277, 5.224], [2.782, 2.081, 2.782], [7.08, 1.312, 6.677], [0.736, 6.283, 0.464], [3.804, 10.128, 3.156], [2.813, 4.805, 2.05], [9.678, 10.349, 6.03], [4.364, 2.706, 10.415], [5.223, 3.821, 2.469], [5.507, 9.005, 4.693], [3.952, 5.318, 10.104], [0.047, 3.608, 7.017], [2.223, 7.183, 8.56], [2.884, 4.82, 7.438], [1.936, 4.354, 4.622], [4.561, 7.95, 6.988], [8.895, 0.412, 0.93], [7.971, 3.736, 7.567], [7.046, 1.928, 9.79], [7.088, 6.15, 8.616], [8.928, 5.734, 5.973], [1.831, 1.445, 5.494], [8.019, 8.153, 10.005], [9.484, 8.024, 4.433], [5.052, 7.926, 9.685], [0.359, 9.108, 9.669], [9.555, 5.668, 2.86], [9.995, 8.161, 7.533], [6.044, 5.525, 6.257], [1.162, 6.505, 6.191], [4.148, 0.404, 6.228], [7.856, 10.092, 3.726], [2.762, 2.225, 8.327], [2.912, 9.77, 8.36], [6.335, 6.235, 1.059], [8.147, 2.916, 1.874], [6.841, 6.925, 3.951], [0.264, 0.54, 3.219], [9.773, 2.686, 9.734], [2.21, 8.812, 5.638], [7.775, 4.155, 4.195], [9.718, 8.575, 1.593], [4.311, 6.75, 2.565], [5.791, 1.191, 1.641], [1.742, 3.77, 9.772], [9.772, 2.781, 4.599], [5.9, 8.91, 1.89], [5.103, 3.81, 8.014], [8.692, 10.413, 8.762], [1.467, 7.167, 3.349]]}}, "run_times": ["melt and quench on the learned potential PET-MAD-S 1.6 (with VASP's single points, to correct its pressure), 6 runs (100 atoms): 1,933 to 3,577 s each on 16 vCPUs (AMD EPYC, Intel Xeon).", "r²SCAN+rVV10 relaxation in VASP, 6 runs (100 atoms): 497 to 1,287 s each on 16 vCPUs (AMD EPYC, Intel Xeon).", "r²SCAN response to a field in VASP, 4 runs (100 atoms): 1,403 to 2,551 s each on 16 vCPUs (AMD EPYC, Intel Xeon).", "r²SCAN+rVV10 force constants in VASP, 4 runs (100 atoms): 975 to 3,119 s each on 16 vCPUs (AMD EPYC).", "r²SCAN+rVV10 elastic constants in VASP, 6 runs (100 atoms): 1,065 to 3,089 s each on 16 vCPUs (AMD EPYC, Intel Xeon).", "HSE06 levels in VASP, 4 runs (100 atoms): 212 to 297 s each on 16 vCPUs (AMD EPYC).", "r²SCAN optical spectrum in VASP, 4 runs (100 atoms): 1,276 to 2,328 s each on 16 vCPUs (AMD EPYC)."]}